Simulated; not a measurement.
{"formula": "TlHF2", "space_group": "I4/mcm", "property": "effective masses", "method": {"name": "r²SCAN without spin–orbit coupling or phonons, as the bare bands' conductivity masses, averaged over each edge's carriers at 300 K", "program": "The DFT code and BoltzTraP2 26.3.1", "known_error": "Without spin–orbit coupling, masses in compounds of Tl, Pb, Bi, Po or At can be far off, and in our tests on two lead chalcogenides were about four times the measured ones or more."}, "notes": ["A carrier's mass is the harmonic mean over directions.", "The distance to the next band is the least at one k-point, among the states within 0.1 eV of the edge.", "Spin–orbit coupling on its heavy atoms can change the masses markedly.", "Coordinates of k are in the reciprocal axes of the conventional cell.", "The remaining notes are on the crystal's structure and ground state.", "Without spin–orbit coupling, the gap in r²SCAN of a halide of Tl or Pb is typically about 10% too narrow.", "With spin–orbit coupling a gap in r²SCAN is usually too narrow, so it needn't be nearer the real one than the gap without."], "structure": {"cell": {"a": 5.827, "c": 7.2}, "sites": [["Tl", "4a", 0, 0, 0.25], ["H", "4d", 0, 0.5, 0], ["F", "8h", 0.1382, 0.6382, 0]], "relaxed_in": "r²SCAN", "starting_structure": "a calculated one, made by putting other elements into a structure from the Materials Project or the Crystallography Open Database and relaxing it with the learned potential PET-OMat"}, "values": {"electron_mass_mₑ": 0.48, "electron_masses_by_direction_mₑ": {"in the ab plane": 0.42, "along c": 0.66}, "electron_density_of_states_mass_mₑ": 0.83, "effective_density_of_conduction_states_at_300_K_per_cm3": 1.9e+19, "conduction_bottom_at": "zone-boundary point k = (0.5, 0.5, 0)", "distance_to_the_next_conduction_band_eV": 1.31, "hole_mass_mₑ": 1.1, "hole_masses_by_direction_mₑ": {"in the ab plane": 0.95, "along c": 1.9}, "hole_density_of_states_mass_mₑ": 1.2, "effective_density_of_valence_states_at_300_K_per_cm3": 3.2e+19, "valence_top_at": "zone-boundary point k = (0, 0, 1)", "distance_to_the_next_valence_band_eV": 0.07}, "ground_state": {"method": "r²SCAN", "program": "dft", "energy_above_hull_meV_per_atom": 0, "magnetic_order": "none"}, "run_times": {"this_property": ["r²SCAN single point with band energies, 3 runs (8 atoms, 72 k-points): from 7 s (bands at 50 k-points) to 17 s (bands at 152 k-points) on 4 vCPUs (Intel Xeon), summing to 40 s.", "r²SCAN single point with band energies, 3 runs (8 atoms, 72 k-points): from 4 s (bands at 252 k-points) to 7 s (bands at 320 k-points) on 16 vCPUs, summing to 15 s.", "BoltzTraP2, band interpolation and Boltzmann transport (8 atoms, 3 bands, 567 irreducible k-points): 19 s on 4 vCPUs (Intel Xeon).", "Together these used 7.9 vCPU-minutes."]}}